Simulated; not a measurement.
{"film": "amorphous In–Ga–Zn oxide (In:Ga:Zn = 2:3:1)", "defect": "one added H", "method": "Plane-wave PAW DFT in VASP 6.6.1, with the potentials In_d, Ga_d_GW, Zn, O and H, at 450 eV, in a periodic amorphous cell of about 72 metal atoms, made self-consistent at the one k-point (¼, ¼, ¼). Each run begins with a rough one in PBEsol, which in a charged cell gives a BRMIX warning, as it starts from neutral atoms. Every run is a single point at a structure that r²SCAN relaxed in our DFT code, in a cell that a learned potential had quenched. A defect's structure is a minimum from a search about one site. It needn't be the lowest there, nor its charge the stable one. The cell has one defect for about 100 O, and a uniform background cancels any charge. Its O are matched to the perfect film's by the least movement, which also names any vacant site, and a distance from the defect is from the nearest of that site and its H. The O K edge is the absorption of X-rays by one O's 1s electron, in the dipole approximation, as the mean of three polarisations. The cell is made self-consistent, without spin, with a whole 1s electron or half of one taken from that O and from the cell, in the meta-GGA r²SCAN or LAK. With that density held, the empty levels are found at four special k-points. A line's energy is its level, plus the cost in total energy of the whole hole in the same functional, plus one constant for each method, which puts crystalline ZnO's highest peak at 537.6 eV, the median of seven published spectra, which span 1.1 eV. Lines are Gaussians, 1 eV wide at half height, and there are no vibrations or excitations of a second electron. Everything is for 528 to 548 eV. The edge is where the cross-section first reaches 0.25 Mb, the mean energy is weighted by it, and a peak is a maximum that stands out by 3% of the highest. An initial-state shift is the depth of r²SCAN's 1s level with no hole, less the mean in the perfect cell. For that, the levels of the half of the atoms that lie furthest from the defect are aligned with the perfect cell's. The O is the hydroxyl's, or at a vacancy the one within 4 Å whose level the vacancy changes most, up or down. It's compared with the O at the same site of the perfect film. A film's spectrum would be the mean over all its O. The initial-state shifts aren't corrected for the charged defect's periodic images or background. In, Ga and Zn count as bonded to O within 2.65, 2.35 and 2.5 Å, and to H within 2.45, 2.2 and 2.25, and H to O within 1.3.", "film's_making": "The film is modelled by 8 cubic, periodic and stoichiometric cells of 174 atoms, with no surface and no hydrogen of their own. A learned potential cooled each from a melt, at 10 K/ps from 1,900 to 700 K, at no pressure. r²SCAN relaxed the cells to zero pressure, though a cube keeps a shear stress of about 1 GPa, and aged them: it put a vacancy (neutral, and +2) or a proton at each O, or a hydride beside each metal atom, relaxed, undid that and relaxed again, and kept any form that was over 0.04 eV lower with no O–O or metal–metal bond. A wider search can still find lower ones. A sputtered or ALD film isn't made so, and its structure may differ.", "known_errors": "At three sites in r²SCAN with a whole hole, a 3×3×3 mesh in place of the four k-points changed the cross-section by 1% on average, and moved the edge and peaks by at most 0.1 eV, though a faint peak can come or go. No larger cell was tried, and no second code has repeated a spectrum.", "lab_check": "Six measured peaks of crystalline β-Ga₂O₃, In₂O₃ and Mg(OH)₂ were compared with our nearest ones. On the scale that we had fixed beforehand, from the highest peaks of ZnO and MgO, r²SCAN's with a whole hole were 1.0 eV off on average, or 30% of the peaks' spacing, which misses our bar of 15%. That matched different peaks of MgO, so after seeing the spectra we set the scale here on ZnO alone. On it the miss is 0.5 eV (15%) with a whole hole in either functional, which is no fresh test. Half a hole does as well on the oxides, but gives no separate first peak in the hydroxide. The heights weren't checked, and we found no measured spectrum of a film like these or of a defect.", "series": "O K edges: added H atoms in amorphous In–Ga–Zn oxide (In:Ga:Zn = 2:3:1)", "cell": {"name": "cell 8, site 137", "atoms_with_no_defect": "In24 Ga36 Zn12 O102", "side_Å": 12.92, "film's_density_g/cm³": 5.81}, "charge": "+1", "hydrogen_is": "a hydroxyl", "atoms_within_4_Å_of_the_defect_or_described_below,_by_their_numbers_in_this_cell,_xyz_in_Å": "H 174: 0.00 0.00 0.00; O 84: 0.24 0.65 -0.70; O 131: -0.69 -0.73 1.77; O 85: 2.11 -0.77 1.01; In 4: -0.53 -0.32 -2.44; O 90: -1.67 -1.55 -1.17; In 0: -1.00 2.37 0.37; O 147: 0.35 1.83 2.00; In 1: 2.65 0.71 -0.32; In 8: 1.07 -0.03 2.71; O 140: -2.70 1.06 0.59; O 168: 0.31 -3.04 0.44; Ga 34: -2.37 -0.10 1.99; Ga 49: 2.17 -2.44 0.34; Zn 66: -0.59 -2.53 2.28; O 102: 2.27 2.62 0.40; Ga 52: -0.93 -3.24 -1.00; O 137: 1.35 -1.21 -3.16; O 152: -1.98 2.80 -1.50; In 10: -3.69 -0.91 -0.66", "O": "atom 84", "is": "a hydroxyl's O", "neighbours_(and_how_many_O_each_metal_has)": "In at 2.14 Å (5 O), In at 2.37 Å (6 O), In at 2.43 Å (5 O); H at 0.986 Å", "from_the_defect_Å": 0.99, "in_the_perfect_film": "In at 2.05 Å (5 O), In at 2.16 Å (5 O), In at 2.17 Å (6 O)", "moved_from_there_Å": 0.42, "initial-state_shift_in_r²SCAN_eV": 1.16, "of_which_the_change_from_the_perfect_film_eV": 1.57, "absorption_in_the_perfect_film": {"cross-section_in_Mb_at_every_0.5_eV_from_528_eV": {"r²SCAN, whole hole": "0.00 0.00 0.00 0.00 0.03 0.10 0.21 0.37 0.68 0.97 0.97 0.73 0.62 0.59 0.53 0.50 0.56 0.71 0.82 0.81 0.80 0.87 0.76 0.57 0.50 0.51 0.47 0.37 0.29 0.26 0.25 0.25 0.24 0.24 0.27 0.28 0.27 0.27 0.28 0.30 0.31", "r²SCAN, half a hole": "0.00 0.00 0.00 0.01 0.05 0.11 0.22 0.40 0.70 0.98 0.96 0.84 0.79 0.68 0.56 0.56 0.68 0.83 0.88 0.90 1.07 1.11 0.90 0.74 0.74 0.76 0.61 0.44 0.37 0.33 0.32 0.30 0.29 0.30 0.31 0.30 0.29 0.29 0.31 0.31 0.33", "LAK, whole hole": "0.00 0.00 0.00 0.01 0.04 0.13 0.23 0.38 0.67 0.94 0.94 0.72 0.64 0.60 0.53 0.52 0.58 0.70 0.80 0.78 0.77 0.83 0.70 0.52 0.46 0.47 0.46 0.37 0.30 0.26 0.24 0.24 0.23 0.24 0.27 0.27 0.26 0.27 0.28 0.30 0.30"}, "peaks_in_eV_(and_Mb)": {"r²SCAN, whole hole": "532.7 (1.02), 537.1 (0.83), 538.5 (0.87)", "r²SCAN, half a hole": "532.7 (1.01), 538.3 (1.13), 540.3 (0.77)", "LAK, whole hole": "532.7 (0.98), 537.1 (0.80), 538.4 (0.83)"}, "edge_eV": {"r²SCAN, whole hole": 531.17, "r²SCAN, half a hole": 531.09, "LAK, whole hole": 531.1}, "mean_energy_eV": {"r²SCAN, whole hole": 537.84, "r²SCAN, half a hole": 537.98, "LAK, whole hole": 537.79}}, "absorption_with_the_defect": {"cross-section_in_Mb_at_every_0.5_eV_from_528_eV": {"r²SCAN, whole hole": "0.00 0.00 0.00 0.00 0.00 0.00 0.00 0.00 0.02 0.10 0.20 0.35 0.62 0.82 0.81 0.74 0.93 1.30 1.54 1.44 1.09 0.87 0.74 0.63 0.61 0.68 0.63 0.50 0.44 0.43 0.41 0.38 0.33 0.30 0.30 0.28 0.25 0.24 0.26 0.29 0.29", "r²SCAN, half a hole": "0.00 0.00 0.00 0.00 0.00 0.00 0.00 0.01 0.04 0.10 0.22 0.41 0.66 0.82 0.75 0.65 0.65 0.62 0.64 0.88 1.29 1.55 1.38 1.12 1.12 1.06 0.83 0.68 0.65 0.63 0.55 0.47 0.42 0.41 0.39 0.34 0.30 0.30 0.32 0.33 0.33", "LAK, whole hole": "0.00 0.00 0.00 0.00 0.00 0.00 0.00 0.00 0.02 0.10 0.19 0.30 0.54 0.79 0.87 0.84 1.01 1.39 1.54 1.36 1.00 0.79 0.70 0.62 0.57 0.63 0.65 0.52 0.43 0.41 0.42 0.39 0.35 0.31 0.30 0.28 0.26 0.23 0.25 0.28 0.28"}, "peaks_in_eV_(and_Mb)": {"r²SCAN, whole hole": "534.7 (0.84), 537.1 (1.55), 540.6 (0.69)", "r²SCAN, half a hole": "534.6 (0.82), 538.5 (1.55)", "LAK, whole hole": "536.9 (1.54), 540.8 (0.67)"}, "edge_eV": {"r²SCAN, whole hole": 533.2, "r²SCAN, half a hole": 533.09, "LAK, whole hole": 533.31}, "mean_energy_eV": {"r²SCAN, whole hole": 538.88, "r²SCAN, half a hole": 539.5, "LAK, whole hole": 538.87}}, "change_from_the_perfect_film_eV": {"edge": {"r²SCAN, whole hole": 2.03, "r²SCAN, half a hole": 2.0, "LAK, whole hole": 2.21}, "mean energy": {"r²SCAN, whole hole": 1.05, "r²SCAN, half a hole": 1.51, "LAK, whole hole": 1.08}}, "run_times": ["r²SCAN ground state, with core levels and field gradients, in VASP, 2 runs (174 to 175 atoms): 685 to 706 s each on 16 vCPUs (AMD EPYC, Intel Xeon).", "r²SCAN single point with a core hole, and its absorption at that density, in VASP, 2 runs (174 to 175 atoms): 2,550 to 2,717 s each on 16 vCPUs (AMD EPYC).", "r²SCAN single point with half a core hole, and its absorption at that density, in VASP, 2 runs (174 to 175 atoms): 1,939 to 2,114 s each on 16 vCPUs (Intel Xeon).", "LAK single point with a core hole, and its absorption at that density, in VASP, 2 runs (174 to 175 atoms): 2,045 to 2,592 s each on 16 vCPUs (Intel Xeon).", "LAK ground state, with core levels and field gradients, in VASP, 2 runs (174 to 175 atoms): 715 to 746 s each on 16 vCPUs (AMD EPYC, Intel Xeon)."]}